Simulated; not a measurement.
{"formula": "K2PrBiS4", "space_group": "P2/m", "property": "relaxed structure and formation energy", "method": {"name": "r²SCAN+rVV10", "program": "Our DFT code, and our DFT code for spin–orbit coupling"}, "notes": ["A learned potential took the relaxation's first steps, and DFT finished it. No distortion of lower symmetry was looked for, except any that an order of spins or orbitals brings, so the crystal may be unstable against one.", "The values with spin–orbit coupling rest on a further run, with no atom moved. All the others leave it out. In our tests on four compounds of Pb, formation energies lay 0.12 eV per atom below measured enthalpies on average without the coupling, and 0.03 below with it.", "The hull is built from a list of measured and predicted phases of these elements, in the same method. Most of those were relaxed by a learned potential and then loosely by DFT, which in a few left the potential's cell as it was.", "A label such as K1 counts that element's sites, in the structure's order.", "The formation energy is relative to bcc K, double hcp Pr, rhombohedral Bi and orthorhombic S₈.", "Our list of phases has no other structure of this formula, so none was compared.", "Pr is calculated as trivalent, with its 4f electrons held in the core, so their moment and levels are left out. Its PAW file is pslibrary's, regenerated with an added f projector that was set by agreement with VASP.", "Without spin–orbit coupling, the gap in r²SCAN+rVV10 of a compound of Pb, Bi or Po can be far wider than the real one, as it is in PbTe and Bi₂Te₃.", "With spin–orbit coupling a gap in r²SCAN+rVV10 is usually too narrow, so it needn't be nearer the real one than the gap without."], "values": {"formation_energy_eV_per_atom": -1.544, "energy_above_hull_meV_per_atom": 0, "band_gap_eV": 2.45, "gap_is_direct": false, "least_direct_gap_eV": 2.53, "density_g_per_cm3": 4.22, "volume_Å3_per_atom": 27.36, "magnetic_order_without_4f_moments": "none", "formation_energy_with_spin_orbit_eV_per_atom": -1.499, "band_gap_with_spin_orbit_eV": 1.97, "least_direct_gap_with_spin_orbit_eV": 2.02, "dimensions_of_bonding": 3, "is_polar": false, "nearest_neighbours_Å": {"Bi–S": 2.85, "Pr–S": 2.87, "K–S": 3.17}, "neighbours": {"K1": "6 S (4 at 3.19 and 2 at 3.20 Å) [KS₆ octahedron, angles 81 to 99°]", "K2": "6 S (2 at 3.17 and 4 at 3.18 Å) [KS₆ octahedron, angles 81 to 99°]", "Pr": "6 S (4 at 2.87 and 2 at 2.88 Å) [PrS₆ octahedron, angles 86 to 94°]", "Bi": "6 S (2 at 2.85 and 4 at 2.86 Å) [BiS₆ octahedron, angles 87 to 93°]", "S1": "1 Bi at 2.85 Å, 2 Pr at 2.87 Å and 3 K (2 at 3.18 and 1 at 3.20 Å)", "S2": "2 Bi at 2.86 Å, 1 Pr at 2.88 Å and 3 K (1 at 3.17 and 2 at 3.19 Å)"}, "lowest_mixture_of_other_formulas": [{"formula": "KBiS2", "space_group": "R-3m", "share_of_atoms": 0.5, "formation_energy_eV_per_atom": -0.952, "structure_is_from": "the Materials Project"}, {"formula": "KPrS2", "space_group": "R-3m", "share_of_atoms": 0.5, "formation_energy_eV_per_atom": -2.134, "structure_is_from": "the Materials Project"}], "energy_above_that_mixture_meV_per_atom": -1}, "structure": {"cell": {"a": 7.212, "b": 4.158, "c": 7.683, "beta": 108.17}, "sites": [["K", "1a", 0, 0, 0], ["K", "1e", 0.5, 0.5, 0], ["Pr", "1f", 0, 0.5, 0.5], ["Bi", "1g", 0.5, 0, 0.5], ["S", "2m", 0.2403, 0, 0.7131], ["S", "2n", 0.2645, 0.5, 0.2868]], "relaxed_in": "r²SCAN+rVV10", "before_relaxation": {"source": "a calculated one from the Alexandria database", "space_group": "P2/m", "cell": {"a": 7.268, "b": 4.2, "c": 7.796, "beta": 108.09}, "sites": [["K", "1a", 0, 0, 0], ["K", "1e", 0.5, 0.5, 0], ["Pr", "1f", 0, 0.5, 0.5], ["Bi", "1g", 0.5, 0, 0.5], ["S", "2m", 0.2379, 0, 0.7093], ["S", "2n", 0.2647, 0.5, 0.2901]]}}, "notes_on_the_results": {"notes": ["Through its 6 S, Pr shares edges with 2 Pr and 4 Bi. Through its 6 S, Bi shares edges with 4 Pr and 2 Bi. That count leaves out K.", "Formation energies here have false steps from one lanthanide to the next. The energy above the hull mostly cancels these steps. These calculations overstate the lanthanides' contraction. In our r²SCAN tests against measured cells, insulators' volumes were typically 2% too large with Pr or Nd and 1 to 2% too small with Dy to Tm, against 0.5% too large with Y, La or Lu.", "No moments survive from a start with parallel spins.", "The band gap is indirect, from the zone-boundary point k = (0, 0.5, 0.5) to the zone-boundary point k = (0, 0, 0.5). The least direct gap lies at the zone-boundary point k = (0.5, 0, 0). Here k is in the reciprocal axes of the conventional cell.", "The earlier builds can't add it with PAW files that hold 4f electrons in the core. The two runs' gaps are 1.97 eV with the coupling and 2.46 eV without it, and the gap that is given adds that change to the ground state's own."], "on_the_method": {"known_error": "On compounds with a large volume per atom in our tests, it missed measured formation enthalpies by 0.06 eV per atom and volumes by 1.7% on average. Its competing phases and elements may have used any of our builds. Put on one zero, their energies agreed within 0.13 meV per atom in nine of ten, but about one magnetic run in fifty ended in another state."}}, "run_times": {"relaxation_and_ground_state": ["The learned potential PET-OMat, first guess at the structure, which DFT may not use (8 atoms): 5 s on 4 vCPUs (AMD EPYC).", "Our DFT code, r²SCAN+rVV10 single point, 2 runs (8 atoms): 10 s (48 k-points, spin-polarised) and 16 s (168 k-points) on 4 vCPUs (Intel Xeon).", "Our DFT code, r²SCAN+rVV10 relaxation (8 atoms, 48 k-points, 5 steps): 12 s on 4 vCPUs (Intel Xeon).", "Our DFT code, r²SCAN+rVV10 single point with band energies (8 atoms, 48 k-points, bands at 113 k-points): 6 s on 16 vCPUs (Intel Xeon).", "Our DFT code, r²SCAN+rVV10 single point with band energies (8 atoms, 48 k-points, bands at 54 k-points): 14 s on 4 vCPUs (Intel Xeon).", "Our DFT code, r²SCAN+rVV10 single point with band energies (8 atoms, 32 k-points, bands at 12 k-points): 12 s on 4 vCPUs (Intel Xeon).", "Our DFT code, r²SCAN+rVV10+SOC single point with band energies (8 atoms, 32 k-points, bands at 12 k-points, with a search for the band edges over many further k-points): 48 s on 4 vCPUs (Intel Xeon).", "Together these used 9.4 vCPU-minutes."]}}